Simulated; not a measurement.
{"formula": "La4Ni3RuSi4", "space_group": "P-4m2", "property": "relaxed structure and formation energy", "method": {"name": "r²SCAN", "program": "dft", "known_error": "On magnetic metals in our tests, it missed measured formation enthalpies by 0.08 eV per atom and volumes by 2% on average. Its competing phases and elements may have used any of our builds. Put on one zero, their energies agreed within 0.13 meV per atom in nine of ten, but about one magnetic run in fifty ended in another state."}, "notes": ["A learned potential took the relaxation's first steps, and DFT finished it. No distortion of lower symmetry was looked for, except any that an order of spins or orbitals brings, so the crystal may be unstable against one.", "The hull is built from a list of measured and predicted phases of these elements, in the same method. Most of those were relaxed by a learned potential and then loosely by DFT, which in a few left the potential's cell as it was.", "In our tests the cohesive energies of 22 transition metals missed by 0.4 eV per atom on average, and a compound carries its elements' errors in proportion.", "The states at the Fermi level are averaged over about 0.1 eV.", "A label such as La1 counts that element's sites, in the structure's order.", "Our list of phases has no other structure of this formula, so none was compared."], "caution": "Some of these results are doubtful; see the notes after them.", "structure": {"cell": {"a": 4.127, "c": 14.456}, "sites": [["La", "2g", 0, 0.5, 0.1512], ["La", "2g", 0, 0.5, 0.6598], ["Ni", "1a", 0, 0, 0], ["Ni", "1b", 0.5, 0.5, 0], ["Ni", "1c", 0.5, 0.5, 0.5], ["Ru", "1d", 0, 0, 0.5], ["Si", "2g", 0, 0.5, 0.4147], ["Si", "2g", 0, 0.5, 0.9204]], "relaxed_in": "r²SCAN", "before_relaxation": {"source": "a calculated one, made by putting other elements into a structure from the Materials Project or the Crystallography Open Database and relaxing it with the learned potential PET-OMat", "space_group": "P-4m2", "cell": {"a": 4.074, "c": 14.768}, "sites": [["La", "2g", 0, 0.5, 0.1555], ["La", "2g", 0, 0.5, 0.6636], ["Ni", "1a", 0, 0, 0], ["Ni", "1b", 0.5, 0.5, 0], ["Ni", "1c", 0.5, 0.5, 0.5], ["Ru", "1d", 0, 0, 0.5], ["Si", "2g", 0, 0.5, 0.4122], ["Si", "2g", 0, 0.5, 0.9187]]}}, "values": {"formation_energy_eV_per_atom": -0.741, "energy_above_hull_meV_per_atom": 40, "cohesive_energy_eV_per_atom": 5.3, "band_gap_eV": 0.0, "states_at_fermi_level_per_eV_per_atom": 0.6, "unenhanced_sommerfeld_coefficient_mJ_per_K2_per_mol_of_atoms": 1.41, "density_g_per_cm3": 6.37, "volume_Å3_per_atom": 20.52, "magnetic_order": "ferromagnetic", "kind_of_order_is_decided_in_this_method": false, "net_moment_μB_per_formula_unit": 0.5, "dimensions_of_bonding": 3, "is_polar": false, "nearest_neighbours_Å": {"Ni–Si": 2.36, "Ru–Si": 2.4, "La–Ni": 3.01}, "neighbours": {"La1": "4 Ni at 3.01 Å, 6 Si (4 at 3.10, 1 at 3.34 and 1 at 3.81 Å) and 4 La at 4.00 Å", "La2": "2 Ni at 3.10 Å, 2 Ru at 3.10 Å, 6 Si (4 at 3.11, 1 at 3.54 and 1 at 3.77 Å) and 4 La at 4.00 Å", "Ni1 and Ni2": "4 Si at 2.36 Å, 4 Ni at 2.92 Å and 4 La at 3.01 Å", "Ni3": "4 Si at 2.40 Å, 4 Ru at 2.92 Å and 4 La at 3.10 Å", "Ru": "4 Si at 2.40 Å, 4 Ni at 2.92 Å and 4 La at 3.10 Å", "Si1": "2 Ni at 2.40 Å, 2 Ru at 2.40 Å, 6 La (4 at 3.11, 1 at 3.54 and 1 at 3.81 Å) and 4 Si at 3.82 Å", "Si2": "4 Ni at 2.36 Å, 6 La (4 at 3.10, 1 at 3.34 and 1 at 3.77 Å) and 4 Si at 3.72 Å"}, "lowest_mixture_of_other_formulas": [{"formula": "LaNiSi", "space_group": "P2_13", "share_of_atoms": 0.75, "formation_energy_eV_per_atom": -0.76, "structure_is_from": "Alexandria"}, {"formula": "LaRuSi", "space_group": "P4/nmm", "share_of_atoms": 0.25, "formation_energy_eV_per_atom": -0.846, "structure_is_from": "the Materials Project"}], "energy_above_that_mixture_meV_per_atom": 40}, "notes_on_the_results": {"notes": ["The formation energy is relative to double hcp La, ferromagnetic fcc Ni, hcp Ru and diamond Si.", "The magnetic order is undecided, since the lowest states are too close to rank with confidence. DFT often gives a metal weak moments that the real one lacks, so this one's may not be real."]}, "run_times": {"relaxation_and_ground_state": ["The learned potential PET-OMat, first guess at the structure, which DFT may not use (12 atoms): 9 s on 4 vCPUs (AMD EPYC).", "r²SCAN single point, 7 runs (12 atoms): from 15 s (144 k-points, light settings) to 41 s (392 k-points) on 4 vCPUs (AMD EPYC), summing to 3.4 min.", "r²SCAN single point, 11 runs (spin-polarised): from 25 s (24 atoms, 72 k-points, light settings) to 72 s (24 atoms, 196 k-points) on 16 vCPUs (AMD EPYC), summing to 7.4 min.", "r²SCAN relaxation, 3 runs (12 atoms, spin-polarised): from 35 s (243 k-points, 5 steps) to 47 s (392 k-points, 5 steps) on 16 vCPUs (AMD EPYC), summing to 2.0 min.", "r²SCAN single point with band energies (12 atoms, 392 k-points, bands at 111 k-points, spin-polarised): 50 s on 16 vCPUs (AMD EPYC).", "Together these used 3.0 vCPU-hours."]}}